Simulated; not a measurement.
{"formula": "AsTeSe4", "space_group": "C2/m", "property": "surface energy and work function", "of": {"face": "(1 1 -1)", "terminations": ["AsTe, with Se at 0.73 Å beneath it as cut", "Se, with Se at 0.10 Å and Se at 1.64 Å beneath it as cut"]}, "method": {"name": "r²SCAN+rVV10 on a slab", "program": "dft", "known_error": "In our r²SCAN tests, work functions were 0.2 eV too low on average and up to 0.7 (37 faces of 16 crystals), and five elements' mean surface energies within 21% of measurement; compounds' are untested."}, "notes": ["The surface stress is rough: in our test on one face of a metal, it went from 0.8 to 1.9 N/m with the mesh and the thickness.", "Layers, chains or molecules can stay where the learned potential left them, with forces under the limit, so the outer atoms' moves are unsure.", "The cut breaks 6.4 As–Se (2.66 to 2.67 Å) and 6.4 Te–Se (2.77 Å) bonds per nm², for the two new faces together.", "The slab's two sides differ, so its energy and stress are their means, and any pair of numbers is in the order of the terminations.", "The slab is bare and stoichiometric. A learned potential (PET-OMat) chose its cut and starting positions, from which r²SCAN+rVV10 relaxed it, with its middle held. A reconstruction may have been missed, and no other thickness was tried.", "The values leave out spin–orbit coupling."], "caution": "Some of these results are doubtful; see the notes after them.", "structure": {"cell": {"a": 12.502, "b": 3.756, "c": 6.497, "beta": 99.77}, "sites": [["As", "2a", 0, 0, 0], ["Te", "2d", 0, 0.5, 0.5], ["Se", "4i", 0.1355, 0, 0.3635], ["Se", "4i", 0.369, 0, 0.1107]], "relaxed_in": "r²SCAN+rVV10", "starting_structure": "a calculated one from the Alexandria database", "slab": {"atoms": 30, "thickness_A": 16.0, "surface_cell": {"a": 6.53, "b": 7.5, "gamma": 73.5}}}, "values": {"mean_surface_energy_J_per_m2": 0.28, "work_function_eV": [4.94, 5.12], "mean_tensile_surface_stress_averaged_over_directions_N_per_m": -1.2, "outer_atoms_move_out_from_slab_middle_A": [{"Te": -0.14, "As": -0.11}, {"Se": 0.26}]}, "ground_state": {"method": "r²SCAN+rVV10", "program": "dft", "energy_above_hull_meV_per_atom": 70, "magnetic_order": "none"}, "notes_on_the_results": {"notes": ["Relaxing forms new Se–Se bonds of 2.35 Å.", "It moves Se atoms by up to 1.7 Å, so the values are of a face that has rearranged, and may no longer end as it was cut.", "Another cut of this face gives 0.33 J/m², as the mean of its two sides."]}, "run_times": {"this_property": ["The learned potential PET-OMat, first guess at the structure, which DFT may not use (6 atoms): 10 s on 4 vCPUs (AMD EPYC).", "The learned potential PET-OMat, screening and relaxations of candidate slabs, 3 runs (at most 112 atoms): from 20 s (1 face) to 3.2 min (15 faces) on 16 vCPUs (AMD EPYC), summing to 5.5 min.", "r²SCAN+rVV10 relaxation in a fixed cell, 6 runs (cell with vacuum): from 27 s (18 atoms, 60 k-points, 4 steps) to 7.7 min (60 atoms, 15 k-points, 12 steps) on 16 vCPUs (AMD EPYC), summing to 19 min.", "r²SCAN+rVV10 single point, 10 runs: from 16 s (6 atoms, 1,512 k-points) to 4.8 min (60 atoms, 40 k-points, cell with vacuum) on 16 vCPUs (AMD EPYC), summing to 16 min.", "r²SCAN+rVV10 single point with band energies (48 atoms, 48 k-points, bands at 17 k-points, cell with vacuum): 2.5 min on 16 vCPUs (AMD EPYC).", "Together these used 11 vCPU-hours.", "These runs were for 6 cuts of its faces together."]}}